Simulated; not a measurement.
{"formula": "Y5Au4Ga", "space_group": "P4/mmm", "property": "plasma frequency and Fermi velocity", "method": {"name": "r²SCAN", "program": "The DFT code and BoltzTraP2 26.3.1", "known_error": "In our tests on 28 metals, its plasma frequencies missed the measured ones by 13% in the median and were mostly too high, most of all in the magnets Fe and FeSn, at 1.7 and 2.6 times the measured."}, "notes": ["BoltzTraP2 interpolated the bands from 255 irreducible k-points. The sums over the Fermi surface are at 300 K, without spin–orbit coupling. The plasma frequency is Drude's, unscreened. All electrons are taken to have one mean free path λ, which isn't calculated. Correlations that make electrons heavier are left out."], "structure": {"cell": {"a": 3.578, "c": 17.964}, "sites": [["Y", "1a", 0, 0, 0], ["Y", "2g", 0, 0, 0.2001], ["Y", "2g", 0, 0, 0.4002], ["Au", "2h", 0.5, 0.5, 0.0991], ["Au", "2h", 0.5, 0.5, 0.3017], ["Ga", "1d", 0.5, 0.5, 0.5]], "relaxed_in": "r²SCAN", "starting_structure": "a calculated one from the Alexandria database"}, "values": {"plasma_frequency_eV": 4.32, "rms_fermi_velocity_1e5_m_per_s": 5.55, "resistivity_times_mean_free_path_1e-16_ohm_m2": 15.6, "lowest_plasma_frequency_eV": 3.49, "highest_plasma_frequency_eV": 4.68, "resistivity_times_mean_free_path_along_best_axis_1e-16_ohm_m2": 13.4, "resistivity_times_mean_free_path_along_worst_axis_1e-16_ohm_m2": 22.9}, "ground_state": {"method": "r²SCAN", "program": "dft", "energy_above_hull_meV_per_atom": 55, "magnetic_order": "none"}, "notes_on_the_results": {"notes": ["The plasma frequency is 4.68 eV in the ab plane and 3.49 along c, with a root mean square of 4.32. On their own k-mesh, these sums have 0.53 states per eV and atom at the Fermi level.", "The resistivity times λ is 13.4 × 10⁻¹⁶ Ω m² in the ab plane and 22.9 along c, with a harmonic mean of 15.6."]}, "run_times": {"this_property": ["r²SCAN single point with band energies (10 atoms, 256 k-points, bands at 45 k-points): 19 s on 4 vCPUs (AMD EPYC).", "r²SCAN single point with band energies, 4 runs (10 atoms, 256 k-points): from 11 s (bands at 108 k-points) to 24 s (bands at 320 k-points) on 16 vCPUs (AMD EPYC), summing to 64 s.", "BoltzTraP2, band interpolation and Boltzmann transport, 3 runs (10 atoms, 9 bands): from 7 s (45 irreducible k-points) to 9 s (255 irreducible k-points) on 4 vCPUs (AMD EPYC), summing to 24 s.", "Together these used 20 vCPU-minutes."]}}